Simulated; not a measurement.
{"formula": "BaDyFe4O7", "space_group": "P1", "property": "piezoelectric response", "method": {"name": "r²SCAN+U (U = 2.5 eV on Fe), from the Berry phases and stresses of strained cells, the Born charges and the vibrations at Γ, at 0 K, with those charges from Berry phases, and with the electronic permittivity in HSE06, in its magnetic order", "program": "our DFT code", "known_error": "In our tests of r²SCAN on three crystals like wurtzite, d₃₃ was 2 to 20% from the measured one, and a soft crystal's coefficients, or those whose electrons' and atoms' parts largely cancel, can be much further off; none of those tests used our PAW files with 4f in the core or was on a magnet."}, "notes": ["Perturbation theory here doesn't take r²SCAN with spin, so the electronic permittivity, on which k² and g rest in part, is HSE06's. In our tests HSE06's electronic permittivity was 5% below the measured one in MnO, and 7 to 25% below PBEsol+U's in four oxides.", "The coefficients are the independent ones of one domain, in Voigt's notation, with x along a and y in the plane of a and b. e is for a held strain, and d for a free crystal. Both change sign in the inverted crystal.", "The remaining notes are on the crystal's structure and ground state.", "Dy is calculated as trivalent, with its 4f electrons held in the core, so their moment and levels are left out. Its PAW file is pslibrary's, regenerated with an added f projector that was set by agreement with VASP.", "In our tests on oxides, the gap in r²SCAN with a U missed measured ones by 0.5 eV on average, and was about as often too wide as too narrow.", "r²SCAN+U can choose the wrong magnetic order, or give one to a crystal that really has none.", "With a U, an order of the d orbitals can distort a crystal far more than it really does."], "caution": "The crystal's structure or ground state is in some doubt; see the notes after the results.", "values": {"largest_longitudinal_e_C_per_m2": 1.58, "largest_longitudinal_d_pC_per_N": 16.7, "largest_shear_d_pC_per_N": 35.5, "size_of_hydrostatic_d_pC_per_N": 3.8, "largest_longitudinal_g_mV_m_per_N": 81.7, "largest_thickness_coupling_k2_percent": 7.2, "largest_shear_thickness_coupling_k2_percent": 16.4, "largest_clamped_film_e31f_C_per_m2": 1.95, "largest_harvesting_figure_GPa": 19.2, "e_C_per_m2": {"e11": -0.2, "e12": 0.16, "e13": 0.56, "e14": -0.7, "e15": 0.58, "e16": -0.01, "e21": 0.53, "e22": -0.17, "e23": 0.66, "e24": -0.99, "e25": -0.72, "e26": -0.14, "e31": 0.31, "e32": -0.76, "e33": -0.16, "e34": 0.09, "e35": 0.1, "e36": -0.25}, "d_pC_per_N": {"d11": -9.3, "d12": 0.6, "d13": 9.0, "d14": -17.3, "d15": 13.4, "d16": -4.7, "d21": 3.2, "d22": -5.6, "d23": 6.1, "d24": -25.5, "d25": -18.6, "d26": -4.2, "d31": 7.4, "d32": -7.5, "d33": -0.9, "d34": 2.9, "d35": 2.0, "d36": -5.9}}, "structure": {"cell": {"a": 6.166, "b": 6.319, "c": 6.326, "alpha": 118.41, "beta": 118.28, "gamma": 91.64}, "sites": [["Ba", "1a", 0, 0, 0], ["Dy", "1a", 0.2619, 0.759, 0.4994], ["Fe", "1a", 0.1282, 0.3603, 0.7472], ["Fe", "1a", 0.6144, 0.8694, 0.2494], ["Fe", "1a", 0.6202, 0.3909, 0.7], ["Fe", "1a", 0.6507, 0.3621, 0.2404], ["O", "1a", 0.0023, 0.0027, 0.5671], ["O", "1a", 0.0175, 0.5271, 0.0004], ["O", "1a", 0.0407, 0.4389, 0.4701], ["O", "1a", 0.4431, 0.0303, 0.4478], ["O", "1a", 0.5023, 0.4904, 0.981], ["O", "1a", 0.5359, 0.9899, 0.9817], ["O", "1a", 0.5822, 0.5855, 0.53]], "relaxed_in": "r²SCAN+U (U = 2.5 eV on Fe)", "starting_structure": "a calculated one from the Materials Project"}, "ground_state": {"method": "r²SCAN+U", "program": "our DFT code", "energy_above_hull_meV_per_atom": 50, "magnetic_order_without_4f_moments": "ferrimagnetic", "kind_of_order_is_decided_in_this_method": false}, "notes_on_the_results": {"notes": ["Elastic constants, with the atoms free and no field: C₁₁ = 127, C₁₂ = 78.9, C₁₃ = 98.8, C₂₂ = 168, C₂₃ = 102, C₃₃ = 184, C₄₄ = 43.6, C₅₅ = 43.2 and C₆₆ = 31.3 GPa, among others.", "The longitudinal e is largest in size along (x, y, z) = (−0.29, −0.69, 0.66), at −1.58 C/m². Of that, +0.57 comes from the electrons with the atoms held, and −2.15 from the atoms' shifts.", "A plate's most nearly longitudinal thickness vibration has a coupling k² of up to 7.2%, with the plate's normal along (x, y, z) = (−0.30, −0.67, 0.68). Along it, the static permittivity with the cell held is 22.0, and the stiffness against stretching is 165 GPa. A shear thickness vibration's k² is up to 16.4%, with the normal along (x, y, z) = (0.36, 0.92, −0.13). Its motion is along (x, y, z) = (−0.10, 0.18, 0.98), with an e of 1.33 C/m² in size and a stiffness at zero field of 39.7 GPa. The static permittivity along that normal is 25.4.", "In a film that its substrate holds in the plane, the transverse coefficient e₃₁,f, which is the charge on its faces for a stretch in the plane, is up to 1.95 C/m² in size, with the film's normal along (x, y, z) = (0.26, 0.89, 0.38). With that normal, e₃₁,f is +1.95 C/m² for a stretch along (x, y, z) = (−0.31, −0.30, 0.90), against +1.08 for one across that. Of the +1.95, −0.62 comes from the electrons with the atoms held, and +2.57 from the atoms' shifts. The harvesting figure e₃₁,f²/ε is up to 19.2 GPa, with the normal along (x, y, z) = (0.26, 0.86, 0.44), where e₃₁,f is 1.93 C/m² in size and the film's relative permittivity is 21.9.", "In size, the largest longitudinal d is 16.7 pC/N, along (x, y, z) = (0.28, 0.85, 0.45). The largest voltage coefficient g of a plate with electrodes on its faces, which is d over the free crystal's permittivity, both along its normal, is 81.7 mV m/N, along (x, y, z) = (−0.86, 0.27, 0.44). The largest shear coefficient of any cut is 35.5 pC/N in size, with the field along (x, y, z) = (0.39, 0.90, −0.17), and the shear in a plane that contains the field. The hydrostatic coefficient, which is the polarisation that an equal pressure on all sides gives, is 3.8 pC/N in size.", "For comparison, the crystal was relaxed again and calculated wholly in PBEsol, with a U of 3.5 eV on Fe. Its volume there is 1.9% smaller. Its gap on the k-mesh is then 1.08 eV. That gives a largest longitudinal e of 1.41 C/m² and d of 18.0 pC/N. That relaxation, and any run in PBEsol with phonons or Berry phases, count in this record's times, but not in its values.", "The remaining notes are on the crystal's structure and ground state.", "The crystal's relaxation began in space group I-4 with 13 atoms in the primitive cell, and didn't keep that symmetry.", "Another structure of this formula, one from the Materials Project in space group P2_1, lies 5 meV per atom below the crystal.", "The lowest calculated mixture of competing phases rests on the fitted energy of Fe, with which that metal's compounds are usually off by 0.1 eV for each of its atoms, and seldom by over 0.3. Alloys and other metal-rich compounds of Fe are left out in r²SCAN+U, and one of them might lower the mixture.", "The magnetic order is undecided, since the lowest states are too close to rank with confidence."]}, "run_times": {"this_property": ["Our DFT code, r²SCAN+U finite-difference Γ-point phonons with their ground state (13 atoms, 108 k-points, spin-polarised): 50 min on 16 vCPUs (AMD EPYC).", "Our DFT code, r²SCAN+U single point with Berry-phase polarisation, 92 runs (13 atoms, spin-polarised): from 14 s (5×5×5 k-mesh) to 79 s (6×6×6 k-mesh) on 16 vCPUs, summing to 55 min.", "Our DFT code, HSE06 single point (13 atoms, 3×3×3 k-mesh, spin-polarised): 4.0 min on 16 vCPUs (Intel Xeon).", "Our DFT code, HSE06 DFPT permittivity and Born charges with their ground state (13 atoms, 3×3×3 k-mesh, spin-polarised): 75 min on 16 vCPUs (Intel Xeon).", "Our DFT code, PBEsol+U single point, 4 runs (spin-polarised): from 30 s (26 atoms, 32 k-points) to 3.2 min (26 atoms, 108 k-points) on 16 vCPUs, summing to 5.3 min.", "Our DFT code, PBEsol+U search for the lowest filling of the orbitals (26 atoms, 12 k-points, spin-polarised, light settings): 2.9 min on 4 vCPUs (Intel Xeon).", "Our DFT code, PBEsol+U relaxation (26 atoms, 32 k-points, spin-polarised, 8 steps): 8.5 min on 16 vCPUs (Intel Xeon).", "Our DFT code, PBEsol+U single point with band energies, 3 runs (13 atoms, 6×6×6 k-mesh, spin-polarised): from 59 s (bands at 15 k-points) to 85 s (bands at 228 k-points) on 16 vCPUs (Intel Xeon), summing to 3.6 min.", "Our DFT code, PBEsol+U DFPT Γ-point phonons, permittivity and Born charges with their ground state (13 atoms, 5×5×5 k-mesh, 6×6×6 k-mesh for the field's response in a reduced basis, spin-polarised): 80 min on 16 vCPUs (Intel Xeon).", "Our DFT code, PBEsol+U single point with Berry-phase polarisation, 13 runs (13 atoms, 6×6×6 k-mesh, spin-polarised): 63 s to 5.2 min each on 16 vCPUs, summing to 33 min.", "Together these used 84 vCPU-hours."]}}